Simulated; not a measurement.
{"formula": "MgHgTe2", "space_group": "I-42d", "property": "Seebeck coefficient against doping and temperature", "of": {"carriers": "electrons"}, "method": {"name": "Boltzmann equation at a constant relaxation time, on r²SCAN's bands with spin–orbit coupling and without rVV10", "program": "The DFT code and BoltzTraP2 26.3.1", "known_error": "In our only tests with gaps over 1 eV in r²SCAN, on three oxides and TiCoSb, whose gaps reach 2.2 eV, it fell short of all 14 measured coefficients, typically by a third."}, "notes": ["BoltzTraP2 interpolated the bands from 126 k-points that symmetry leaves distinct, and misses further points near the edges by about 1 meV.", "Each mass is that of one parabolic band with as many electrons and the same conductivity or Seebeck coefficient.", "The values without an axis are for grains of all orientations side by side.", "While one sign of carrier conducts, the coefficient depends on how the relaxation time changes with energy, and not on its length. The second set of values has scattering in proportion to the density of states, which in doped crystals missed measurements by more, nearly always falling short, and sometimes had the wrong sign.", "Doping only moves the Fermi level in the static crystal's bands, which is crude at 10²¹ per cm³. Phonon drag and polarons are left out, and whether the crystal can be so doped or so heated isn't calculated.", "The remaining notes are on the crystal's structure and ground state.", "The gap in r²SCAN+rVV10 is typically 20 to 30% too narrow, by our tests.", "With spin–orbit coupling a gap in r²SCAN+rVV10 is usually too narrow, so it needn't be nearer the real one than the gap without."], "caution": "Some of these results are doubtful; see the notes after them.", "structure": {"cell": {"a": 6.464, "c": 13.029}, "sites": [["Mg", "4a", 0, 0, 0], ["Hg", "4b", 0, 0, 0.5], ["Te", "8d", 0.2431, 0.25, 0.125]], "relaxed_in": "r²SCAN+rVV10", "starting_structure": "a calculated one from the Alexandria database"}, "values": {"net_doping_per_cm3": [1e+18, 1e+19, 1e+20, 1e+21], "seebeck_coefficient_microvolt_per_K": {"300 K": [-230, -82, -24, null], "600 K": [-323, -147, -53, null], "900 K": [-385, -202, -91, null]}, "seebeck_coefficient_with_scattering_by_density_of_states_microvolt_per_K": {"300 K": [-177, -42, 4, null], "600 K": [-260, -89, 8, null], "900 K": [-314, -130, 0, null]}, "seebeck_coefficient_by_axis_microvolt_per_K": {"a": {"300 K": [-230, -82, -25, null], "600 K": [-323, -148, -57, null], "900 K": [-387, -204, -98, null]}, "c": {"300 K": [-229, -81, -22, null], "600 K": [-321, -145, -45, null], "900 K": [-380, -196, -74, null]}}, "conductivity_over_relaxation_time_1e18_per_ohm_m_s": {"300 K": [0.21, 1.8, 11, null], "600 K": [0.18, 1.7, 10, null], "900 K": [0.16, 1.5, 9.2, null]}, "conductivity_over_relaxation_time_by_axis_1e18_per_ohm_m_s": {"a": {"300 K": [0.21, 1.8, 11, null], "600 K": [0.19, 1.7, 11, null], "900 K": [0.16, 1.5, 9.8, null]}, "c": {"300 K": [0.2, 1.7, 9.6, null], "600 K": [0.17, 1.6, 9.1, null], "900 K": [0.15, 1.4, 8.1, null]}}, "undoped_seebeck_coefficient_microvolt_per_K": {"600 K": -574, "900 K": -368}, "undoped_seebeck_coefficient_with_scattering_by_density_of_states_microvolt_per_K": {"600 K": -875, "900 K": -580}, "undoped_seebeck_coefficient_by_axis_microvolt_per_K": {"a": {"600 K": -584, "900 K": -380}, "c": {"600 K": -553, "900 K": -343}}, "undoped_conductivity_over_relaxation_time_1e18_per_ohm_m_s": {"600 K": 0.00014, "900 K": 0.0073}, "undoped_conductivity_over_relaxation_time_by_axis_1e18_per_ohm_m_s": {"a": {"600 K": 0.00014, "900 K": 0.0074}, "c": {"600 K": 0.00013, "900 K": 0.007}}, "undoped_carriers_of_each_sign_per_cm3": {"600 K": 600000000000000.0, "900 K": 3.7e+16}, "fermi_level_above_the_conduction_band_bottom_eV": {"300 K": [0.01, 0.12, 0.43, null], "600 K": [-0.06, 0.09, 0.41, null], "900 K": [-0.15, 0.05, 0.37, null]}, "conductivity_mass_in_electron_masses": {"300 K": [0.14, 0.16, 0.27, null], "600 K": [0.15, 0.17, 0.28, null], "900 K": [0.18, 0.19, 0.31, null]}, "seebeck_mass_in_electron_masses": {"300 K": [0.12, 0.13, 0.17, null], "600 K": [0.13, 0.14, 0.19, null], "900 K": [0.14, 0.15, 0.23, null]}, "highest_power_factor_over_relaxation_time_1e10_W_per_m_K2_s": {"300 K": 1.3, "600 K": 3.7, "900 K": 11}, "doping_at_that_power_factor_per_cm3": {"300 K": 4e+18, "600 K": 2e+20, "900 K": 2e+20}, "seebeck_coefficient_at_that_power_factor_microvolt_per_K": {"300 K": -133, "600 K": -52, "900 K": -88}, "with_a_coefficient_of_at_least_100_microvolt_per_K": {"highest_power_factor_over_relaxation_time_1e10_W_per_m_K2_s": {"600 K": 3.6, "900 K": 7.0}, "doping_at_that_power_factor_per_cm3": {"600 K": 1e+19, "900 K": 7e+19}, "seebeck_coefficient_at_that_power_factor_microvolt_per_K": {"600 K": -138, "900 K": -101}}, "gap_of_these_bands_eV": 1.05}, "ground_state": {"method": "r²SCAN+rVV10", "program": "dft", "energy_above_hull_meV_per_atom": 15, "magnetic_order": "none"}, "notes_on_the_results": {"notes": ["The bands have a gap of 1.05 eV, against a gap of 1.30 eV without spin–orbit coupling.", "Within 0.3 eV of their bottom, the conduction bands have minima at Γ (one valley).", "The undoped values hang on the gap, and the coefficient above all on the assumption that electrons and holes have the same relaxation time. At 600 and 900 K they hold only for a perfect crystal, since a real one's defects can outnumber so few carriers. At 600 K the coefficient can be tens of μV/K off, since the sums count no state over 18 kT from the Fermi level. At 300 K the gap is too wide for the sums to give them.", "A null Seebeck coefficient at one doping is where the Fermi level would lie over 0.5 eV beyond the gap, which wasn't calculated.", "The highest power factor is sought among the dopings of 10¹⁷ to 10²¹ per cm³ that give the coefficient the carriers' own sign, and leave the Fermi level within 0.5 eV of the gap. At 600 and 900 K it is still rising at one of those limits. At 600 and 900 K its coefficient is under 100 μV/K in size, so the carriers' own conduction of heat would leave a poor thermoelectric."]}, "run_times": {"this_property": ["r²SCAN single point, 2 runs (8 atoms): 9 s (32 k-points) and 13 s (147 k-points) on 4 vCPUs (AMD EPYC).", "r²SCAN single point with band energies, 2 runs (8 atoms, 32 k-points): 9 s (bands at 3 k-points) and 13 s (bands at 39 k-points) on 4 vCPUs (AMD EPYC).", "r²SCAN+SOC single point with band energies, 4 runs (8 atoms, 32 k-points): from 11 s (bands at 17 k-points) to 26 s (bands at 70 k-points) on 16 vCPUs (AMD EPYC), summing to 76 s.", "BoltzTraP2, band interpolation and Boltzmann transport (8 atoms, 12 bands, 126 irreducible k-points): 9 s on 4 vCPUs (AMD EPYC).", "BoltzTraP2, band interpolation and search for valleys (8 atoms, 12 bands, 126 irreducible k-points): 9 s on 4 vCPUs (AMD EPYC).", "Together these used 24 vCPU-minutes."]}}